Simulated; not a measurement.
{"formula": "Cu2CdSnTe2S2", "space_group": "Fmm2", "property": "point defect", "of": {"defect": "In on Cd's site"}, "method": {"name": "HSE06 supercell at one k-point, with the atoms held where r²SCAN+rVV10 left them after a search in PBEsol, and corrected for its size", "program": "VASP 6.6.1, with our DFT code for the band gap and the permittivities, and pydefect 0.10.1 for the correction", "known_error": "Twenty donors' levels were 0.13 eV from measured ones on average, but the eight deeper than 0.1 eV were 0.3 off and the worst 1.2; those tests had no host whose gap r²SCAN closes."}, "notes": ["Charges from +1 to −1 were calculated, in a supercell of 48 atoms whose images lie 11.0 Å apart. There, at one mean-value k-point, away from Γ, VASP relaxed eleven defect structures with PBEsol, and then, with r²SCAN+rVV10, the best at each charge that the defect held. A relaxation stops, often at its first step in the second functional, once it is predicted to gain under 4 meV more in the first or 8 meV in the second, and that gain is counted. One that runs out of steps may have up to 50 meV left. The size correction (after Kumagai and Oba) uses a static permittivity of 12.0 to 13.9 by axis, from our DFT code's perturbation theory with r²SCAN. That functional gives this crystal a direct gap of only 0.06 eV, so the permittivity is a rough one, from a coarse k-mesh that avoids the points of high symmetry.", "Only the nearest neighbours are listed, so longer bonds may be left out.", "The remaining notes are on the crystal's structure and ground state.", "r²SCAN+rVV10 puts Cu's and Ag's filled d levels too high, so such a compound's gap is typically 0.6 to 1.1 eV too narrow, and can close."], "caution": "Some of these results are doubtful; see the notes after them.", "structure": {"cell": {"a": 8.31, "b": 8.333, "c": 11.581}, "sites": [["Cu", "8b", 0.25, 0.25, 0], ["Cd", "4a", 0, 0, 0.2059], ["Sn", "4a", 0, 0, 0.7189], ["Te", "8c", 0, 0.247, 0.3694], ["S", "8d", 0.2372, 0, 0.5879]], "relaxed_in": "r²SCAN+rVV10", "starting_structure": "a calculated one from the Open Quantum Materials Database"}, "values": {"host_band_gap_eV": 0.56, "stable_charges": [1, 0], "further_charges_may_be_stable": true, "transition_levels": [{"charges": "+1/0", "above_valence_band_eV": null, "below_conduction_band_eV": null}]}, "ground_state": {"method": "r²SCAN+rVV10", "program": "our DFT code", "energy_above_hull_meV_per_atom": 58, "magnetic_order": "none"}, "notes_on_the_results": {"notes": ["VASP then ran HSE06 on three of the defect's structures and on the perfect cell, with the atoms held. Those are the states that were stable in r²SCAN or might become so, and the hybrid hasn't tested any other charge. The valence-band top is the perfect cell's highest level, moved by r²SCAN's step from its k-point to the true top, and the gap of 0.6 eV is HSE06's by our DFT code. Spin–orbit coupling is left out, and may narrow that gap by up to a few tenths of an eV.", "As the Fermi level rises through the gap, the defect's charge goes from +1 to 0. (+1/0) isn't settled: at a charge of 0, not every starting structure settled in the search for a distortion that traps its electron. It isn't known whether the defect can turn negative.", "Counting from the valence-band top, the study from r²SCAN+rVV10's energies, in the same gap, has (+1/0) not settled.", "At a charge of +1, it has 2 S at 2.54 Å and 2 Te at 2.75 Å, where Cd had 2 S at 2.58 Å and 2 Te at 2.80 Å.", "These further numbers aren't settled. By HSE06's own states, at +1, 0 and −1, (+1/0) lies 0.42 eV inside the conduction band.", "In r²SCAN+rVV10 the crystal's bands meet or nearly do, so its step to the valence-band top is rough."]}, "run_times": {"this_property": ["Our DFT code, r²SCAN single point, 2 runs (8 atoms): 5 s (4×4×4 k-mesh) and 51 s (432 k-points) on 4 vCPUs.", "Our DFT code, r²SCAN single point with band energies, 4 runs (8 atoms): from 8 s (5×5×5 k-mesh, bands at 4 k-points) to 50 s (245 k-points, bands at 183 k-points) on 4 vCPUs, summing to 96 s.", "Our DFT code, HSE06 single point with band energies, 2 runs (8 atoms, 75 k-points): 56 s (bands at 4 k-points) and 86 s (bands at 2 k-points) on 16 vCPUs.", "Our DFT code, HSE06 single point (8 atoms, 75 k-points): 65 s on 16 vCPUs (Intel Xeon).", "Our DFT code, r²SCAN DFPT permittivity and Born charges with their ground state (8 atoms, 45 k-points): 9.7 min on 4 vCPUs (Intel Xeon Platinum 8488C).", "Our DFT code, r²SCAN DFPT Γ-point phonons with their ground state (8 atoms, 45 k-points): 7.8 min on 16 vCPUs (AMD EPYC).", "pydefect, finite-size charge corrections, 12 runs: 2 to 3 s each on 4 vCPUs, summing to 26 s.", "Its runs, timed or not, include those on the perfect crystal, and the semilocal search for the defect's structures."]}}